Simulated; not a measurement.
{"formula": "CsInGe", "space_group": "P4/nmm", "property": "optical response and colour of a metal", "method": {"name": "r²SCAN", "program": "dft", "known_error": "In our tests on 21 metals, its reflectance near 633 nm missed the measured one by 4 percentage points in the median, but by 19 to 28 in copper, TiN and AuAl₂, and in an earlier test by 38 in VN."}, "notes": ["The spectrum is that of independent particles, without local fields or spin–orbit coupling. The free electrons' damping isn't calculated, but taken as 0.1 eV. The transitions between bands are smeared by 0.1 eV, and their lifetimes, which would smooth peaks and dips, are left out.", "A reflectance is a flat surface's at normal incidence, and the colour is that of its mirror reflection in daylight. They and ε are means over polarisations. The film is free-standing and has that mean ε, and the sunlight is AM1.5G. The sphere is far smaller than the wavelength, and a value for a range is a mean over photon energy.", "The lowest plasmon is taken as the first energy at which ε₁ rises through zero with an ε₂ under 2, or under 5 if that zero is sharp. The strongest peak of energy loss can lie far higher. Over 8 eV ε₁ often grazes zero, so the plasmon can be many eV wide, and another zero could have counted. Its energy hasn't been tested against measurement."], "values": {"unscreened_plasma_energy_of_free_electrons_eV": 2.81, "least_unscreened_plasma_energy_over_polarisations_eV": 0.45, "polarisation_of_plasmon_and_onset": "across c", "lowest_plasmon_eV": 8.73, "interband_onset_eV": null, "reflectance_percent": {"450 nm": 49, "550 nm": 52, "633 nm": 54, "650 nm": 53}, "permittivity_at_633_nm": {"ε1": 10, "ε2": 26}, "interband_ε2": {"0.5 eV": 7.6, "0.75 eV": 8.9, "1 eV": 2.7, "1.25 eV": 1.5, "1.5 eV": 2.1, "2 eV": 24, "3 eV": 14, "5 eV": 4.5}, "colour_CIELAB": {"L*": 77, "a*": 1, "b*": 4, "C*": 4}, "sunlight_absorbed_by_an_opaque_piece_percent": 56, "daylight_through_a_10_nm_film_percent": 25, "width_of_hyperbolic_range_eV": 0.22, "absorption_of_a_small_sphere_in_water_um2_per_um3": {"400 to 700 nm": 13, "700 to 1350 nm": 3.5}, "mean_interband_ε2_from_800_to_2500_nm": 4.6}, "structure": {"origin_choice": 2, "cell": {"a": 4.708, "c": 9.101}, "sites": [["Cs", "2c", 0.25, 0.25, 0.3465], ["In", "2a", 0.75, 0.25, 0], ["Ge", "2c", 0.25, 0.25, 0.8189]], "relaxed_in": "r²SCAN", "starting_structure": "a calculated one from the Alexandria database"}, "ground_state": {"method": "r²SCAN", "program": "dft", "energy_above_hull_meV_per_atom": 37, "magnetic_order": "none"}, "notes_on_the_results": {"notes": ["The free electrons' plasma energy is 2.81 eV (3.4 across c and 0.4 along c). The plasmon is given for light polarised across c, where the crystal conducts best. That polarisation's ε₁ first rises through zero at 1.03 eV, but with an ε₂ of 4.5 that is too damped to count as a plasmon. With such a loss a zero counts only if its width is under a fifth of its energy, and this one's width is 0.24 eV, which depends on the assumed damping. The lowest zero that is sharp, or has little loss, is the plasmon at 8.73 eV.", "Up to 8 eV, the mean ε₂ of the transitions between bands has local peaks of 12 at 0.6 eV and 25 at 2.0 eV. For light polarised across c, the ε₂ of the transitions between bands is already over 1 at 0.3 eV, the lowest energy that is looked at, so no onset is given. A clear window, in which it stays under 1 just above the plasmon, is looked for only where the plasmon lies under 5 eV.", "At 633 nm, by axis, ε is 5.9 + 35i across c and 19 + 6.1i along c. Depending on the polarisation, it reflects 60% across c and 40% along c, a contrast of 20 points.", "Between 0.5 and 5 eV, a small sphere of it in water absorbs with its most prominent peak at 0.97 eV, where its cross-section for each volume is 12 μm² per μm³ and ε is −2.2 + 5.4i for the polarisation that absorbs most. By 5 eV that cross-section has risen further, to 114. The sphere's plasmon needs ε₁ near −3.5 and a small ε₂.", "From 0.3 eV, the lowest energy that is looked at, to 0.52 eV the crystal is hyperbolic: ε₁ is negative for one polarisation and positive for another, and in both larger in size than ε₂. The loss matters least at 0.33 eV, where ε is −82 + 34i across c and 11 + 1.1i along c. Its upper end is set by the negative ε₁, and just beyond it ε is −18 + 20i across c."]}, "run_times": {"this_property": ["r²SCAN single point with independent-particle optics (6 atoms, 294 k-points, 147-point k-mesh for the optics, 92 bands, k·p interpolation between the k-points): 72 s on 4 vCPUs (Intel Xeon)."]}}